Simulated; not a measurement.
{"formula": "BiIn2SbO8", "space_group": "Cmmm", "property": "shifts of the vibrations at Γ with pressure", "method": {"name": "harmonic modes at Γ, from force constants by perturbation theory in r²SCAN, in cells with 1% less and more volume, with the shape and atoms relaxed", "program": "The DFT code, with our own scripts for the modes and their slopes", "known_error": "In our tests on 14 insulators without moments, half of 62 measured slopes, all under 10 cm⁻¹ per GPa, were met within 0.4, and nine in ten within 1.1."}, "notes": ["A Grüneisen parameter is −d ln ν/d ln V, and a slope is that times the frequency over the bulk modulus, both at zero pressure and 0 K.", "In our tests, two codes' Grüneisen parameters differed by up to 0.15 for lines above 170 cm⁻¹, and mostly by up to 0.4 for those from 90 to 150, and none under 90 was compared. For a line near 90 cm⁻¹ that pressure softens fast, they were −5.9 and −4.4.", "Polar modes are taken at their transverse frequencies.", "The vibrations are calculated without spin–orbit coupling, which can shift them with such heavy atoms.", "The remaining notes are on the crystal's structure and ground state.", "The gap of an oxide of Zn, Cd, In or tetravalent Sn in r²SCAN is often half the real one."], "structure": {"cell": {"a": 6.72, "b": 6.997, "c": 6.54}, "sites": [["Bi", "2a", 0, 0, 0], ["In", "4l", 0, 0.5, 0.2563], ["Sb", "2d", 0, 0, 0.5], ["O", "4g", 0.3039, 0, 0], ["O", "4h", 0.2911, 0, 0.5], ["O", "8n", 0, 0.1865, 0.2625]], "relaxed_in": "r²SCAN", "starting_structure": "a calculated one from the Alexandria database"}, "values": {"highest_mode_slope_cm-1_per_GPa": 6.7, "highest_mode_gruneisen_parameter": 1.5, "least_gruneisen_parameter_of_modes_from_50_cm-1": -8.4, "modes": [{"frequency_cm-1": 88, "symmetry": "B1g", "allowed_in": "Raman", "gruneisen_parameter": -8.4, "slope_cm-1_per_GPa": -4.5, "kinetic_energy_and_motion": "O 100%"}, {"frequency_cm-1": 105, "symmetry": "B2u", "allowed_in": "infrared", "gruneisen_parameter": -0.5, "slope_cm-1_per_GPa": -0.3, "kinetic_energy_and_motion": "Bi 55%, Sb 35%"}, {"frequency_cm-1": 108, "symmetry": "B2g", "allowed_in": "Raman", "gruneisen_parameter": -1.5, "slope_cm-1_per_GPa": -0.9, "kinetic_energy_and_motion": "In 90%"}, {"frequency_cm-1": 127, "symmetry": "B1u", "allowed_in": "infrared", "gruneisen_parameter": 0.4, "slope_cm-1_per_GPa": 0.3, "kinetic_energy_and_motion": "In 50%, Bi 32%"}, {"frequency_cm-1": 140, "symmetry": "B3g", "allowed_in": "Raman", "gruneisen_parameter": 3.8, "slope_cm-1_per_GPa": 3.2, "kinetic_energy_and_motion": "In 99%"}, {"frequency_cm-1": 172, "symmetry": "B3u", "allowed_in": "infrared", "gruneisen_parameter": 0.68, "slope_cm-1_per_GPa": 0.7, "kinetic_energy_and_motion": "Bi 55%, Sb 32%"}, {"frequency_cm-1": 174, "symmetry": "B2u", "allowed_in": "infrared", "gruneisen_parameter": 0.17, "slope_cm-1_per_GPa": 0.2, "kinetic_energy_and_motion": "O 70%, In 26%"}, {"frequency_cm-1": 202, "symmetry": "B3u", "allowed_in": "infrared", "gruneisen_parameter": 0.06, "slope_cm-1_per_GPa": 0.1, "kinetic_energy_and_motion": "In 48%, O 45%"}, {"frequency_cm-1": 206, "symmetry": "B2u", "allowed_in": "infrared", "gruneisen_parameter": 1.53, "slope_cm-1_per_GPa": 1.9, "kinetic_energy_and_motion": "O 56%, In 29%"}, {"frequency_cm-1": 227, "symmetry": "B1g", "allowed_in": "Raman", "gruneisen_parameter": -0.04, "slope_cm-1_per_GPa": -0.1, "kinetic_energy_and_motion": "O 100%"}, {"frequency_cm-1": 246, "symmetry": "B2u", "allowed_in": "infrared", "gruneisen_parameter": 0.33, "slope_cm-1_per_GPa": 0.5, "kinetic_energy_and_motion": "O 58%, Sb 26%"}, {"frequency_cm-1": 249, "symmetry": "Ag", "allowed_in": "Raman", "gruneisen_parameter": 0.99, "slope_cm-1_per_GPa": 1.5, "kinetic_energy_and_motion": "In 97%"}, {"frequency_cm-1": 258, "symmetry": "B2g", "allowed_in": "Raman", "gruneisen_parameter": 0.21, "slope_cm-1_per_GPa": 0.3, "kinetic_energy_and_motion": "O 94%"}, {"frequency_cm-1": 264, "symmetry": "Au", "allowed_in": "neither Raman nor infrared", "gruneisen_parameter": 0.06, "slope_cm-1_per_GPa": 0.1, "kinetic_energy_and_motion": "O 100%"}, {"frequency_cm-1": 270, "symmetry": "B1u", "allowed_in": "infrared", "gruneisen_parameter": 0.96, "slope_cm-1_per_GPa": 1.6, "kinetic_energy_and_motion": "Sb 56%, Bi 35%"}, {"frequency_cm-1": 311, "symmetry": "B3u", "allowed_in": "infrared", "gruneisen_parameter": 0.6, "slope_cm-1_per_GPa": 1.1, "kinetic_energy_and_motion": "O 40%, Sb 39%"}, {"frequency_cm-1": 347, "symmetry": "B1g", "allowed_in": "Raman", "gruneisen_parameter": 0.53, "slope_cm-1_per_GPa": 1.1, "kinetic_energy_and_motion": "O 100%"}, {"frequency_cm-1": 411, "symmetry": "B1u", "allowed_in": "infrared", "gruneisen_parameter": 1.42, "slope_cm-1_per_GPa": 3.5, "kinetic_energy_and_motion": "O 79%"}, {"frequency_cm-1": 427, "symmetry": "B3g", "allowed_in": "Raman", "gruneisen_parameter": 1.61, "slope_cm-1_per_GPa": 4.2, "kinetic_energy_and_motion": "O 100%; stretches Bi–O"}, {"frequency_cm-1": 432, "symmetry": "B2g", "allowed_in": "Raman", "gruneisen_parameter": 1.28, "slope_cm-1_per_GPa": 3.4, "kinetic_energy_and_motion": "O 100%"}, {"frequency_cm-1": 481, "symmetry": "B2u", "allowed_in": "infrared", "gruneisen_parameter": 1.37, "slope_cm-1_per_GPa": 4.0, "kinetic_energy_and_motion": "O 98%; stretches Bi–O"}, {"frequency_cm-1": 514, "symmetry": "B3g", "allowed_in": "Raman", "gruneisen_parameter": 2.43, "slope_cm-1_per_GPa": 7.5, "kinetic_energy_and_motion": "O 99%; stretches Sb–O"}, {"frequency_cm-1": 515, "symmetry": "B1u", "allowed_in": "infrared", "gruneisen_parameter": 1.34, "slope_cm-1_per_GPa": 4.2, "kinetic_energy_and_motion": "O 93%"}, {"frequency_cm-1": 527, "symmetry": "B2g", "allowed_in": "Raman", "gruneisen_parameter": 0.95, "slope_cm-1_per_GPa": 3.0, "kinetic_energy_and_motion": "O 96%"}, {"frequency_cm-1": 543, "symmetry": "B2u", "allowed_in": "infrared", "gruneisen_parameter": 1.97, "slope_cm-1_per_GPa": 6.5, "kinetic_energy_and_motion": "O 90%; stretches Sb–O"}, {"frequency_cm-1": 559, "symmetry": "Ag", "allowed_in": "Raman", "gruneisen_parameter": 1.21, "slope_cm-1_per_GPa": 4.1, "kinetic_energy_and_motion": "O 98%; stretches Bi–O"}, {"frequency_cm-1": 563, "symmetry": "B1u", "allowed_in": "infrared", "gruneisen_parameter": 0.9, "slope_cm-1_per_GPa": 3.1, "kinetic_energy_and_motion": "O 98%"}, {"frequency_cm-1": 579, "symmetry": "B3u", "allowed_in": "infrared", "gruneisen_parameter": 2.09, "slope_cm-1_per_GPa": 7.3, "kinetic_energy_and_motion": "O 94%; stretches Bi–O"}, {"frequency_cm-1": 599, "symmetry": "Ag", "allowed_in": "Raman", "gruneisen_parameter": 1.64, "slope_cm-1_per_GPa": 5.9, "kinetic_energy_and_motion": "O 100%; stretches Sb–O"}, {"frequency_cm-1": 634, "symmetry": "B1u", "allowed_in": "infrared", "gruneisen_parameter": 1.77, "slope_cm-1_per_GPa": 6.8, "kinetic_energy_and_motion": "O 98%; stretches Sb–O"}, {"frequency_cm-1": 639, "symmetry": "B3u", "allowed_in": "infrared", "gruneisen_parameter": 2.06, "slope_cm-1_per_GPa": 8.0, "kinetic_energy_and_motion": "O 92%; stretches Sb–O"}, {"frequency_cm-1": 675, "symmetry": "Ag", "allowed_in": "Raman", "gruneisen_parameter": 1.5, "slope_cm-1_per_GPa": 6.1, "kinetic_energy_and_motion": "O 99%; stretches Bi–O"}, {"frequency_cm-1": 735, "symmetry": "Ag", "allowed_in": "Raman", "gruneisen_parameter": 1.5, "slope_cm-1_per_GPa": 6.7, "kinetic_energy_and_motion": "O 100%; stretches Sb–O"}], "bulk_modulus_GPa": 166, "percent_change_of_axes_for_1_percent_of_volume": {"a": 0.32, "b": 0.52, "c": 0.15}}, "ground_state": {"method": "r²SCAN", "program": "dft", "energy_above_hull_meV_per_atom": 31, "magnetic_order": "none"}, "notes_on_the_results": {"notes": ["A separate calculation of its harmonic spectrum, by frozen waves, found no imaginary mode at its own wavevectors."]}, "run_times": {"this_property": ["r²SCAN relaxation in a fixed cell, 6 runs (12 atoms, 256 k-points): from 8 s (1 step) to 13 s (4 steps) on 16 vCPUs (AMD EPYC), summing to 60 s.", "r²SCAN DFPT Γ-point phonons with their ground state, 3 runs (12 atoms, 256 k-points): 64 to 78 s each on 16 vCPUs (Intel Xeon), summing to 3.6 min.", "Together these used 74 vCPU-minutes."]}}